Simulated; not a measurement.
{"formula": "Sc2Br2Cl", "space_group": "C2/m", "property": "Bader charges", "method": {"name": "r²SCAN+rVV10, with Bader's analysis of the density", "program": "our DFT code", "known_error": "In our tests on over 100 crystals, our DFT code's and VASP's mean charges of an element differed by 0.01 e in the median, and by about 0.3 e at most, in perchlorates, where our DFT code's match a calculation with all the electrons."}, "notes": ["Sites are numbered by element in the order of the structure's list, and are given only where an element's atoms differ by 0.05 e or more.", "A Bader charge is not an oxidation state: in a salt it's usually smaller, and in an alloy it also counts how the atoms share the space.", "Our own script averages the atoms' charges, and gives any maximum of the density on a bond between two like atoms of a non-metal or metalloid to those atoms."], "caution": "The crystal's structure or ground state is in some doubt; see the notes after the results.", "structure": {"cell": {"a": 16.156, "b": 3.602, "c": 9.593, "beta": 108.4}, "sites": [["Sc", "4i", 0.0747, 0, 0.2518], ["Sc", "4i", 0.4157, 0, 0.0337], ["Br", "4i", 0.2048, 0, 0.1377], ["Br", "4i", 0.3673, 0, 0.5383], ["Cl", "4i", 0.0828, 0, 0.7678]], "relaxed_in": "r²SCAN+rVV10", "starting_structure": "a calculated one from the Open Quantum Materials Database"}, "values": {"mean_charges_e": {"Sc": 1.1, "Br": -0.72, "Cl": -0.77}, "charges_of_unlike_sites_e": {"Sc1": 1.49, "Sc2": 0.72}, "mean_basin_volumes_Å3": {"Sc": 15.8, "Br": 36.0, "Cl": 28.7}}, "ground_state": {"method": "r²SCAN+rVV10", "program": "our DFT code", "energy_above_hull_meV_per_atom": 1, "magnetic_order": "none"}, "notes_on_the_results": {"notes": ["The remaining notes are on the crystal's structure and ground state.", "At its size, the gap in r²SCAN+rVV10 is typically 20 to 40% too narrow, by our tests, and can be under half the real one."]}, "run_times": {"this_property": ["Our DFT code, r²SCAN+rVV10 single point with Bader charges (10 atoms, 160 k-points): 6 s on 16 vCPUs (AMD EPYC)."]}}